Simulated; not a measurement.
{"formula": "LiTlHPO3", "space_group": "C2", "property": "point defect", "of": {"defect": "Li vacancy"}, "method": {"name": "HSE06 supercell at one k-point, with the atoms held where r²SCAN+rVV10 left them after a search in PBEsol, and corrected for its size", "program": "VASP 6.6.1, with our DFT code for the band gap and the permittivities, and pydefect 0.10.1 for the correction", "known_error": "This sort of defect wasn't checked systematically, but donors' levels deeper than 0.1 eV were 0.3 eV from measured ones on average, and anion vacancies' 0.5 eV; it binds localised holes less deeply than our study in r²SCAN, by up to 2 eV in the widest gaps."}, "notes": ["Charges from +3 to −3 were calculated, in a supercell of 84 atoms whose images lie 10.6 Å apart. There, at one mean-value k-point, away from Γ, VASP relaxed 22 defect structures with PBEsol, and then, with r²SCAN+rVV10, the best at each charge that the defect held. A relaxation stops, often at its first step in the second functional, once it is predicted to gain under 4 meV more in the first or 8 meV in the second, and that gain is counted. One that runs out of steps may have up to 50 meV left. The size correction (after Kumagai and Oba) uses a static permittivity of 9.6 to 13.7 by axis.", "The remaining notes are on the crystal's structure and ground state.", "The gap in r²SCAN+rVV10 is typically 20 to 30% too narrow, by our tests.", "With spin–orbit coupling a gap in r²SCAN+rVV10 is usually too narrow, so it needn't be nearer the real one than the gap without."], "caution": "Some of these results are doubtful; see the notes after them.", "values": {"host_band_gap_eV": 5.14, "stable_charges": [0, -1, -2], "further_charges_may_be_stable": true, "transition_levels": [{"charges": "0/-1", "above_valence_band_eV": 0.91, "below_conduction_band_eV": 4.23}, {"charges": "-1/-2", "above_valence_band_eV": 5.01, "below_conduction_band_eV": 0.13}]}, "structure": {"cell": {"a": 14.194, "b": 5.006, "c": 5.317, "beta": 90.73}, "sites": [["Li", "4c", 0.2483, 0, 0.1843], ["Tl", "4c", 0.0891, 0.0319, 0.7497], ["H", "4c", 0.0568, 0.6013, 0.2177], ["P", "4c", 0.1429, 0.4919, 0.3083], ["O", "4c", 0.1362, 0.1904, 0.268], ["O", "4c", 0.1494, 0.5633, 0.5871], ["O", "4c", 0.2202, 0.6218, 0.1512]], "relaxed_in": "r²SCAN+rVV10", "starting_structure": "a measured one from the Crystallography Open Database"}, "ground_state": {"method": "r²SCAN+rVV10", "program": "our DFT code", "energy_above_hull_meV_per_atom": 1, "magnetic_order": "none"}, "notes_on_the_results": {"notes": ["VASP then ran HSE06 on four of the defect's structures and on the perfect cell, with the atoms held. Those are the states that were stable in r²SCAN or might become so, and the hybrid hasn't tested any other charge. The valence-band top is the perfect cell's highest level, moved by r²SCAN's step from its k-point to the true top, and the gap of 5.1 eV is HSE06's by our DFT code. These values leave out spin–orbit coupling, which narrows the ground state's gap by 0.39 eV.", "As the Fermi level rises through the gap, the defect's charge goes from 0 to −1, then −2. (0/−1) lies 0.91 eV above the valence-band top and 4.23 eV below the conduction-band bottom. (−1/−2) lies 5.01 eV above the valence-band top and 0.13 eV below the conduction-band bottom. No positive state was found to be stable in the gap (but no starting structure put a second hole into the first one's distortion).", "Counting from the valence-band top, the study from r²SCAN+rVV10's energies, in the same gap, has (0/−1) at 1.43 eV; (−1/−2) at 4.89 eV. That study's energy at a charge of 0 isn't plain r²SCAN's, whose self-interaction tends to spread a carrier. The trapped hole's energy is taken from its orbital, as calculated in the same structure without that carrier.", "At a charge of −1, its 4 nearest O (at first 1.91 to 1.94 Å away) move by 0.1 to 0.5 Å outwards. At a charge of −2, with one unpaired electron and 73% of the atoms' spin on two Tl, its 4 nearest O (at first 1.91 to 1.94 Å away) move by up to 0.5 Å outwards. At a charge of 0, with one unpaired electron and 46% of the atoms' spin on one Tl, its 4 nearest O (at first 1.91 to 1.94 Å away) move by up to 0.4 Å outwards.", "With self-interaction taken out, the study in r²SCAN traps a hole 1.43 eV from the valence-band top, at a charge of 0. Methods can differ by half an eV or more on such a carrier, even on one structure.", "At a charge of +1, r²SCAN+rVV10's own state would be stable. It is left out, since this method can't put a further hole's energy on the same footing as the trapped first one's, so the defect may well turn positive. That near the conduction-band bottom, and at so high a charge, (−1/−2) may not lie in the gap at all, given the error of the correction for the cell's size.", "In the study in r²SCAN, the last electron at a charge of −2 is bound hardly more deeply, if at all, than one that traps itself in the perfect crystal, which gains 0.86 eV with its self-interaction avoided. So it may belong or pass to the host, and that charge may not be stable. In such a compound of Tl, HSE06's gap may be too wide as well as too narrow, and the levels' depths err with it."]}, "run_times": {"this_property": ["Our DFT code, r²SCAN single point, 2 runs (14 atoms): 11 s (60 k-points) and 19 s (192 k-points) on 4 vCPUs (AMD EPYC).", "Our DFT code, r²SCAN single point with band energies, 2 runs (14 atoms, 60 k-points): 8 s (bands at 68 k-points) and 11 s (bands at 110 k-points) on 16 vCPUs (AMD EPYC).", "Our DFT code, HSE06 single point with band energies (14 atoms, 36 k-points, bands at 7 k-points): 58 s on 16 vCPUs (Intel Xeon).", "Our DFT code, r²SCAN single point with band energies (14 atoms, 100 k-points, bands at 4 k-points): 15 s on 4 vCPUs (Intel Xeon).", "Our DFT code, r²SCAN DFPT Γ-point phonons, permittivity and Born charges with their ground state (14 atoms, 60 k-points, further k-points of its own for the field's response): 39 s on 16 vCPUs (Intel Xeon).", "pydefect, finite-size charge corrections, 39 runs: 1 to 4 s each on 4 vCPUs, summing to 93 s.", "Its runs, timed or not, include those on the perfect crystal, and the semilocal search for the defect's structures."]}}